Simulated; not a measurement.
{"molecule": "InH2(NEtMe)", "what": "The cross section and rate for the ionisation of (ethylmethylamido)dihydridoindium by electrons, with its polarisability, in the gas", "formula": "C3H10InN", "ligands": {"NEtMe": "ethylmethylamido"}, "about": "Each species is calculated as one molecule in vacuum, in its lowest form found. Molecules are chosen to fill series, and some have never been made.", "series": ["The ions of MH2(NEtMe), in the gas", "The ions of In(NEtMe)X2, in the gas", "The ions of InH2X, in the gas", "The ions of InH₃₋ₙ(NEtMe)ₙ, in the gas"], "method": {"structure": "The lowest form found of the neutral, a singlet, from starts that the learned potential OrbMol-v2 proposed. It was relaxed in ωB97X-D3(BJ), in PySCF.", "cross_section": "The binary-encounter-Bethe (BEB) model of Kim and Rudd (Phys. Rev. A 50, 3954), a formula with no fitted constant, on the binding and kinetic energies of Hartree–Fock orbitals from PySCF 2.15.1. Those are in def2-TZVP. The level with the largest share (99%) of the orbital that ωB97X-D3(BJ)'s ion lacks is moved to ωB97M-V's vertical ionisation energy, as is any that lies above that, and the others keep Hartree–Fock's energies, which are often too deep. The rates depend strongly on those levels, so they're rougher than the peak. It's the total over all the ions that a collision gives, but leaves out excitation followed by autoionisation. Orbitals of like energies are listed together. Atoms beyond Ne have that basis uncontracted, and SBKJC core potentials, after Huo and Kim (Chem. Phys. Lett. 319, 576). Ionisation from those cores is left out.", "on_G₀W₀'s_levels": "The same sum, on ωB97X-D3(BJ)'s orbitals in that basis, with their binding energies from PySCF's G₀W₀ (density-fitted, by analytic continuation), and with no level moved. Each estimates a band of the photoelectron spectrum, without spin–orbit coupling, though beyond about 20 eV a real band often breaks up into satellites. Levels that DFT puts deeper than 40 eV only keep DFT's energies, and are marked so. A level's make-up is Löwdin's, in the free atoms' orbitals.", "dipole_and_polarisability": "ωB97M-V without its VV10 term, in PySCF, with all electrons in x2c-TZVPPall and diffuse functions. The polarisability is the electronic part alone, from the dipole in small static fields."}, "checks_against_measurements": ["On 13 measured peak cross sections of main-group molecules (etchants, CO2 and halides of Si, Ga, Ge and Sn), BEB on Hartree–Fock's levels is off by a mean of 1.54 Å² (20.6%), and it misses the limits that were set beforehand (20% in values, 50% in their differences, and 85% of those with the right sign). Its mean signed error is -9.8%, and its largest is 3.71 Å². Its differences between related molecules are 38% off, and 10 of the 11 that are clearly not zero have the right sign. On those 13, BEB on G₀W₀'s levels is off by 22.7%, and misses the limits too. On 7 more (alcohols, oxides of nitrogen and C2H2), which are too few to judge, the two are off by 12.5% and 20.6%, or 16.1% and 19.5% with a rough value for SiMe4.", "The rates, and the cross sections away from the peak, aren't checked.", "On 240 measured photoelectron bands up to 20 eV, of 50 small closed-shell molecules with no metal (matched in order), G₀W₀ is off by a mean of 0.24 eV (1.6%) and at most 1.0 eV, which passes the limit of 3% that was set beforehand. On 58 measured first bands of closed shells, many with heavy atoms, G₀W₀ is off by a mean of 0.15 eV (1.3%) and at most 0.5 eV, which passes the limit of 3% that was set beforehand. Radicals' aren't checked.", "On 16 measured polarisabilities (of hydrides, halides, three metallocenes and OsO4), ωB97M-V is off by a mean of 0.31 Å³ (3.6%), which passes the limit of 6% that was set beforehand, as do its trends. It had no case like this one, so this counts as unchecked."], "vertical_ionisation_energy_eV": {"ωB97M-V": 7.79, "PBE0-D3(BJ)": 7.67, "r²SCAN-D4": 7.65, "B2GP-PLYP-D3(BJ)": 7.83, "CCSD(T)": 7.92}, "Hartree–Fock_orbitals_[binding_eV,kinetic_eV,electrons]": [[8.9, 39.7, 2, "moved to the ionisation energy"], [11.0, 19.3, 2], [11.4, 37.4, 2], [13.2, 33.1, 4], [14.1, 30.9, 2], [14.3, 21.9, 2], [15.2, 26.4, 2], [16.6, 30.3, 4], [17.0, 24.8, 2], [21.5, 38.6, 2], [23.8, 39.3, 2], [27.0, 58.1, 2], [27.7, 118.3, 8], [27.8, 105.8, 2], [32.0, 48.1, 2], [97.1, 89.6, 6], [144.4, 59.7, 2], [305.6, 436.0, 6], [422.4, 601.9, 2]], "BEB_cross_section_Å²": {"8 eV": 0.0407, "10 eV": 0.466, "12 eV": 1.04, "15 eV": 2.51, "20 eV": 5.79, "30 eV": 10.5, "50 eV": 14.5, "70 eV": 15.4, "100 eV": 15.0, "200 eV": 12.1, "500 eV": 7.23, "1000 eV": 4.43}, "its_peak": {"eV": 75, "Å²": 15.4}, "BEB_rate_coefficient_for_Maxwellian_electrons_m³_per_s": {"kT = 2 eV": {"value": 6.2e-16, "with_the_methods'_highest_and_lowest_ionisation_energies": [5.8e-16, 6.7e-16]}, "kT = 3 eV": {"value": 3.9e-15, "with_the_methods'_highest_and_lowest_ionisation_energies": [3.8e-15, 4.1e-15]}, "kT = 5 eV": {"value": 2.2e-14, "with_the_methods'_highest_and_lowest_ionisation_energies": [2.2e-14, 2.3e-14]}, "kT = 10 eV": {"value": 1.1e-13, "with_the_methods'_highest_and_lowest_ionisation_energies": [1.1e-13, 1.1e-13]}}, "on_G₀W₀'s_levels": {"G₀W₀_levels_[binding_eV,kinetic_eV,electrons,make-up]": [[8.1, 40.2, 2, "69% N 2p"], [10.6, 20.9, 2, "66% H 1s, 26% In 5p"], [10.7, 39.0, 2, "37% N 2p, 27% H 1s"], [12.4, 38.2, 2, "64% C 2p, 20% H 1s"], [12.6, 29.4, 2, "52% C 2p, 45% H 1s"], [13.4, 31.7, 2, "52% C 2p, 36% H 1s"], [13.6, 23.2, 2, "39% H 1s, 29% In 5s"], [14.3, 26.9, 2, "58% C 2p, 33% H 1s"], [15.4, 29.4, 2, "38% C 2p, 21% H 1s"], [15.4, 32.4, 2, "53% C 2p, 22% N 2p"], [15.8, 25.1, 2, "59% C 2p, 26% H 1s"], [19.2, 39.9, 2, "28% H 1s, 27% C 2p"], [21.2, 40.8, 2, "39% C 2s, 32% H 1s"], [23.8, 89.2, 2, "61% In 4d"], [24.2, 117.9, 8, "96% In 4d"], [24.3, 68.2, 2, "38% In 4d, 32% C 2s"], [27.2, 48.3, 2, "41% N 2s, 27% C 2s"], [84.9, 89.9, 6, "100% In 4p", "DFT's"], [128.0, 60.5, 2, "99% In 4s", "DFT's"], [279.7, 435.5, 6, "99% C 1s", "DFT's"], [391.5, 601.4, 2, "100% N 1s", "DFT's"]], "BEB_cross_section_Å²": {"10 eV": 0.37, "12 eV": 1.07, "15 eV": 2.87, "20 eV": 6.58, "30 eV": 11.8, "50 eV": 16.1, "70 eV": 16.9, "100 eV": 16.5, "200 eV": 13.2, "500 eV": 7.87, "1000 eV": 4.81}, "its_peak": {"eV": 73, "Å²": 17.0}, "BEB_rate_coefficient_for_Maxwellian_electrons_m³_per_s": {"kT = 2 eV": 6.1e-16, "kT = 3 eV": 4.2e-15, "kT = 5 eV": 2.5e-14, "kT = 10 eV": 1.2e-13}, "agreement": "Its first level, at 8.08 eV, is 4% above ωB97M-V's vertical ionisation energy. Its peak is 10% above that on Hartree–Fock's levels, and its rate at kT = 3 eV is 7% above theirs."}, "in_ωB97M-V": {"dipole_moment_D": 0.48, "mean_polarisability_Å³": 13.1}, "atoms_in_ωB97X-D3(BJ)_Å": "In 0.000 0.000 0.000; H -1.673 0.292 -0.177; H 1.004 0.449 1.320; C -0.921 -1.291 -2.890; C 0.567 -1.509 -2.669; N 1.054 -0.972 -1.413; C 2.475 -1.200 -1.241; H -1.171 -0.218 -2.899; H -1.519 -1.771 -2.099; H -1.234 -1.718 -3.856; H 0.785 -2.597 -2.718; H 1.130 -1.056 -3.512; H 2.826 -0.789 -0.282; H 3.069 -0.724 -2.047; H 2.723 -2.281 -1.253", "run_times": ["ωB97X-D3(BJ) relaxations of a neutral species, with its vibrations, and its single points in four functionals and with spin–orbit coupling, and its ions at that structure, its Hartree–Fock orbitals and its dipole in small fields, in PySCF (15 atoms): 368 s on 8 vCPUs (AMD EPYC).", "ωB97X-D3(BJ) single points of a neutral and its cation, with the neutral's Hartree–Fock orbitals and G0W0 levels, in PySCF (15 atoms): 86 s on 4 vCPUs (AMD EPYC)."]}